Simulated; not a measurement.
{"formula": "Ca2Au3Ga4Bi", "space_group": "P-4m2", "property": "relaxed structure and formation energy", "method": {"name": "r²SCAN", "program": "dft", "known_error": "On alloys and other crystals with few anions or none in our tests, it missed measured formation enthalpies by 0.05 eV per atom and volumes by 1.5% on average. Its competing phases and elements may have used any of our builds. Put on one zero, their energies agreed within 0.13 meV per atom in nine of ten, but about one magnetic run in fifty ended in another state."}, "notes": ["A learned potential took the relaxation's first steps, and DFT finished it. No distortion of lower symmetry was looked for, except any that an order of spins or orbitals brings, so the crystal may be unstable against one.", "The values with spin–orbit coupling rest on a further run, with no atom moved. All the others leave it out.", "The hull is built from a list of measured and predicted phases of these elements, in the same method. Most of those were relaxed by a learned potential and then loosely by DFT, which in a few left the potential's cell as it was.", "In our tests the cohesive energies of 22 transition metals missed by 0.4 eV per atom on average, and a compound carries its elements' errors in proportion.", "Without spin–orbit coupling, which lowers free atoms of Tl, Pb, Bi and Po, the cohesive energy is too high.", "The states at the Fermi level are averaged over about 0.1 eV.", "A label such as Au1 counts that element's sites, in the structure's order.", "Our list of phases has no other structure of this formula, so none was compared."], "structure": {"cell": {"a": 4.404, "c": 11.221}, "sites": [["Ca", "2g", 0, 0.5, 0.269], ["Au", "1a", 0, 0, 0], ["Au", "2g", 0, 0.5, 0.6242], ["Ga", "1c", 0.5, 0.5, 0.5], ["Ga", "1d", 0, 0, 0.5], ["Ga", "2g", 0, 0.5, 0.8447], ["Bi", "1b", 0.5, 0.5, 0]], "relaxed_in": "r²SCAN", "before_relaxation": {"source": "a calculated one from the Alexandria database", "space_group": "P-4m2", "cell": {"a": 4.466, "c": 11.33}, "sites": [["Ca", "2g", 0, 0.5, 0.2667], ["Au", "1a", 0, 0, 0], ["Au", "2g", 0, 0.5, 0.6248], ["Ga", "1c", 0.5, 0.5, 0.5], ["Ga", "1d", 0, 0, 0.5], ["Ga", "2g", 0, 0.5, 0.846], ["Bi", "1b", 0.5, 0.5, 0]]}}, "values": {"formation_energy_eV_per_atom": -0.495, "energy_above_hull_meV_per_atom": 82, "cohesive_energy_eV_per_atom": 3.3, "band_gap_eV": 0.0, "states_at_fermi_level_per_eV_per_atom": 0.31, "unenhanced_sommerfeld_coefficient_mJ_per_K2_per_mol_of_atoms": 0.73, "density_g_per_cm3": 8.84, "volume_Å3_per_atom": 21.77, "magnetic_order": "none", "formation_energy_with_spin_orbit_eV_per_atom": -0.497, "band_gap_with_spin_orbit_eV": 0.0, "states_at_fermi_level_with_spin_orbit_per_eV_per_atom": 0.31, "dimensions_of_bonding": 3, "is_polar": false, "nearest_neighbours_Å": {"Au–Ga": 2.47, "Ga–Bi": 2.81, "Ca–Au": 3.34}, "neighbours": {"Ca": "6 Au (4 at 3.34 and 2 at 3.74 Å), 8 Ga (4 at 3.37 and 4 at 3.40 Å) and 2 Bi at 3.74 Å", "Au1": "4 Ga at 2.81 Å, 4 Bi at 3.11 Å and 4 Ca at 3.74 Å [distorted cuboctahedron]", "Au2": "5 Ga (1 at 2.47 and 4 at 2.61 Å) and 4 Ca at 3.34 Å", "Ga1 and Ga2": "4 Au at 2.61 Å, 4 Ga at 3.11 Å and 4 Ca at 3.40 Å [distorted cuboctahedron]", "Ga3": "3 Au (1 at 2.47 and 2 at 2.81 Å), 2 Bi at 2.81 Å and 4 Ca at 3.37 Å", "Bi": "4 Ga at 2.81 Å, 4 Au at 3.11 Å and 4 Ca at 3.74 Å [distorted cuboctahedron]"}, "lowest_mixture_of_other_formulas": [{"formula": "Ca2Au3Ga5", "space_group": "Ibam", "share_of_atoms": 0.333, "formation_energy_eV_per_atom": -0.584, "structure_is_from": "Alexandria"}, {"formula": "CaAuBi", "space_group": "F-43m", "share_of_atoms": 0.3, "formation_energy_eV_per_atom": -0.813, "structure_is_from": "the Materials Project"}, {"formula": "AuGa2", "space_group": "Fm-3m", "share_of_atoms": 0.2, "formation_energy_eV_per_atom": -0.225, "structure_is_from": "the Materials Project"}, {"formula": "CaAuGa3", "space_group": "Cmcm", "share_of_atoms": 0.167, "formation_energy_eV_per_atom": -0.56, "structure_is_by_analogy": true}], "energy_above_that_mixture_meV_per_atom": 82}, "notes_on_the_results": {"notes": ["The formation energy is relative to fcc Ca, fcc Au, α-Ga and rhombohedral Bi.", "No lower state came from starting with parallel spins."]}, "run_times": {"relaxation_and_ground_state": ["The learned potential PET-MAD, first guess at the structure, which DFT may not use (10 atoms): 10 s on 4 vCPUs (Intel Xeon).", "r²SCAN single point, 5 runs (10 atoms): from 10 s (144 k-points, light settings) to 22 s (384 k-points) on 4 vCPUs (AMD EPYC), summing to 80 s.", "r²SCAN relaxation, 2 runs (10 atoms, 5 steps): 12 s (196 k-points) and 18 s (384 k-points) on 16 vCPUs (AMD EPYC).", "r²SCAN single point with band energies (10 atoms, 196 k-points, bands at 121 k-points): 18 s on 16 vCPUs (AMD EPYC).", "r²SCAN single point with density of states (10 atoms, 147 k-points, 1,176-point k-mesh for the density of states): 14 s on 16 vCPUs (AMD EPYC).", "r²SCAN+SOC single point with density of states (10 atoms, 147 k-points, 1,176-point k-mesh for the density of states): 54 s on 16 vCPUs (AMD EPYC).", "Together these used 37 vCPU-minutes."]}}